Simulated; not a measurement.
{"formula": "SrLaPd2Sb2", "space_group": "P-3m1", "property": "electric field gradients and quadrupole couplings", "method": {"name": "r²SCAN+rVV10", "program": "our DFT code", "known_error": "In our tests on 74 crystals, 83 quadrupole couplings of various elements lay typically 10% from the measured ones, and within 25% four times in five, though small ones can be far off."}, "notes": ["The gradients are for atoms at rest. Vzz is the tensor's principal value of largest size. A coupling is the size of eQVzz/h, for the isotope's tabulated quadrupole moment Q (Stone, IAEA, INDC(NDS)-0833, 2021).", "Spin–orbit coupling is left out, which can move the gradients at and beside Sb. In our tests it moved some heavy elements' by next to nothing, and Bi's in Bi₂Se₃ by over half.", "The gradient at Pd is what is left of large parts that cancel. In our repeats of gradients over 0.3 × 10²¹ V/m² that passed our other checks, our DFT code's and VASP's sizes differed by over a quarter at 3 of 36 sites of Pd and 12 of 55 of Pt."], "caution": "Some of these results are doubtful; see the notes after them.", "structure": {"cell": {"a": 4.56, "c": 8.695}, "sites": [["Sr", "1a", 0, 0, 0], ["La", "1b", 0, 0, 0.5], ["Pd", "2d", "1/3", "2/3", 0.2598], ["Sb", "2d", "1/3", "2/3", 0.7424]], "relaxed_in": "r²SCAN+rVV10", "starting_structure": "a guess, made by putting other elements into another crystal's structure, and relaxing or resizing it with learned potentials"}, "values": {"sites": {"Sr": {"Vzz_1e21_V_per_m2": -1.61, "asymmetry": 0.0, "isotope": "87Sr", "quadrupole_coupling_size_MHz": 11.9, "highest_NQR_line_MHz": 1.98}, "La": {"Vzz_1e21_V_per_m2": -0.7, "asymmetry": 0.0, "isotope": "139La", "quadrupole_coupling_size_MHz": 3.5, "highest_NQR_line_MHz": 0.749}, "Pd": {"Vzz_1e21_V_per_m2": 7.77, "asymmetry": 0.0, "isotope": "105Pd", "quadrupole_coupling_size_MHz": 124, "highest_NQR_line_MHz": 37.2}, "Sb": {"Vzz_1e21_V_per_m2": -13.5, "asymmetry": 0.0, "Vzz_axis": "along c", "isotope": "121Sb", "quadrupole_coupling_size_MHz": 177, "highest_NQR_line_MHz": 53.1}}}, "ground_state": {"method": "r²SCAN+rVV10", "program": "our DFT code", "energy_above_hull_meV_per_atom": 0, "magnetic_order": "none"}, "notes_on_the_results": {"notes": ["By Löwdin's projections, Sb's p orbital along the axis of Vzz holds 1.39 electrons, and the two across it 1.21 each on average. These counts move charge from anions to cations, so they compare only between sites with like neighbours, and to about 0.03 electron. In our tests an imbalance of under 0.2 electron followed the gradient poorly.", "At Sr, La and Pd, a coarser mesh of k-points may change the gradient by up to a quarter, or by 0.04 × 10²¹ V/m² where it is small."]}, "run_times": {"this_property": ["Our DFT code, r²SCAN+rVV10 single point with electric field gradients, 2 runs (6 atoms): 10 s (1,536 k-points) and 16 s (3,087 k-points) on 16 vCPUs (AMD EPYC).", "Our DFT code, r²SCAN+rVV10 single point (6 atoms, 726 k-points): 25 s on 4 vCPUs (AMD EPYC).", "Together these used 8.6 vCPU-minutes."]}}